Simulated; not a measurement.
{"formula": "TlAg2HgF8", "space_group": "F222", "property": "altermagnetism and spin splitting", "method": {"name": "r²SCAN", "program": "dft", "known_error": "Its classing of a given order agreed with a second analysis for all 137 antiferromagnets in our tests, so it is as sure as the calculated order and structure."}, "notes": ["These values belong to the calculated collinear order, which may well not be the real one, and another order would have others.", "The values leave out spin–orbit coupling.", "The remaining notes are on the crystal's structure and ground state.", "r²SCAN can choose the wrong magnetic order, or give one to a crystal that really has none."], "caution": "The crystal's structure or ground state is in some doubt; see the notes after the results.", "structure": {"cell": {"a": 7.674, "b": 8.109, "c": 10.906}, "sites": [["Tl", "4a", 0, 0, 0], ["Ag", "4b", 0, 0, 0.5], ["Ag", "4c", 0.25, 0.25, 0.25], ["Hg", "4d", 0.25, 0.25, 0.75], ["F", "16k", 0.0425, 0.2417, 0.1197], ["F", "16k", 0.2296, 0.0359, 0.88]], "relaxed_in": "r²SCAN", "starting_structure": "a calculated one from the Alexandria database"}, "values": {"is_altermagnet": false, "largest_spin_moment_within_a_sphere_μB": 0.53}, "ground_state": {"method": "r²SCAN", "program": "dft", "energy_above_hull_meV_per_atom": 11, "magnetic_order": "antiferromagnetic", "kind_of_order_is_decided_in_this_method": false}, "notes_on_the_results": {"notes": ["In the calculated order, spins are opposed in all of the Ag2–Ag2 pairs at 5.58 Å and in none at 6.67 Å. An element's sites are numbered as they come in the structure. The real crystal's pattern can be another.", "It isn't an altermagnet, since a translation takes one spin's atoms to the other's, which makes the two spins' bands the same at every k-point. None of the orders that were searched is one.", "The remaining notes are on the crystal's structure and ground state.", "The crystal's relaxation began in space group I-4m2 with 12 atoms in the primitive cell, and didn't keep that symmetry.", "The magnetic order is undecided, since the states that were compared may fill their orbitals differently.", "Against the structure on which the magnetic orders were first compared, the lowest one's relaxation strains the crystal by up to 4.4% and shifts atoms by up to 0.34 Å.", "Without a U, the gap in r²SCAN of a compound with moments on an open d shell can be several times too narrow."]}}